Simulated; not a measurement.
{"material": "amorphous SiO₂/largely crystalline HfO₂ with an oxide layer of 50% P and 50% Tc", "family": "dipole layers between amorphous silica and largely crystalline hafnia", "design": {"dopant": "P", "codopant": "Tc", "share": 50}, "added_cations_1e14_per_cm2": {"P": 3.63, "Tc": 3.63}, "method": "Learned potentials made this structure. NEP89 quenched the two films, and PET-MAD relaxed them, and then, with every mass set to 25 u, melted the middle of the stack at 5000 K, held it at 3200 K for 4.5 ps, cooled it to 1400 K in 9 ps and then to 100 K, and relaxed it. r²SCAN at 500 eV (PAW, Γ point, dipole correction) then relaxed it for up to 12 steps, towards 0.12 eV/Å. Atoms tagged 0 stayed where the potentials put them, and those tagged 2 moved as one body. The undoped stacks' and crystalline oxides' values were calculated beforehand in the DFT code, with the same PAW files. A threshold shift is the vacuum step of a blank, which is the same stack with a layer of HfO₂, less this stack's. In trials with P alone, no chain of bonds joined the silica to the hafnia in 3 of 16 cells. The shift of such a cell is that of two separate faces with the oxide between them, and not of a bonded gate stack. In trials with Tc alone, no chain of bonds joined the silica to the hafnia in 8 of 11 cells. The shift of such a cell is that of two separate faces with the oxide between them, and not of a bonded gate stack.", "check_against_measurements": "This method missed its check: for six elements, differences between mean shifts were 0.32 V off, where 0.25 was allowed and predicting no change gives 0.44. That supports a large change's direction, and not its size. The other quantities are unchecked. No measured shift was compared for P. No measured shift was compared for Tc.", "limits": "There is no silicon channel, gate metal or fixed charge, and the layer was put at the interface by hand. The potentials have no explicit long-range electrostatics. PET-MAD's energies favour large dipoles more than r²SCAN's do, so it probably exaggerates differences between layers. The slab's free faces can set its gap. The melt's height is fixed by an assumed volume for each oxide, which the added thickness mostly repeats.", "note": "This is one small glass. Its step scatters from glass to glass by 0.6 to 1.2 V, depending on the layer, so only the mean of many is a prediction. A state's shares are as the DFT code divides it among the atoms, and another division would give other shares.", "zero_of_the_shifts": "The blank only adds HfO₂ to HfO₂, which should shift nothing, yet its vacuum step lies 0.26 ± 0.05 V from that of the stack with no layer, for an unknown cause. So the zero of these shifts is unsure by about that much, and those from the blank were mostly more negative than the measured ones.", "r2SCAN": {"vacuum_step_hafnia_less_silica_eV": -0.785, "slab_gap_eV": 1.204, "highest_filled_state_shares": {"O": 0.94, "Si": 0.0, "Hf": 0.06, "P": 0.0, "Tc": 0.0}, "lowest_empty_state_shares": {"O": 0.48, "Si": 0.01, "Hf": 0.0, "P": 0.01, "Tc": 0.5}, "threshold_shift_V": -0.554, "largest_force_left_eV_per_angstrom": 0.106, "dopants": {"P": {"effective_coordination_number": 3.91, "oxygen_bond_angstrom": 1.538, "share_of_its_oxygens_on_Si": 0.13, "share_of_its_oxygens_on_Hf": 0.53}, "Tc": {"effective_coordination_number": 3.89, "oxygen_bond_angstrom": 1.734, "share_of_its_oxygens_on_Si": 0.12, "share_of_its_oxygens_on_Hf": 0.47}}, "Si_O_Si_bridges": 46, "oxygens_on_one_Si": 4, "O_O_bonds": 0}, "structure_from_the_learned_potentials": {"cell_angstrom": [10.5, 10.5, 32.0], "elements": "O Si O O O O Si O O O Si O O O Si O O Si O Si O Si O O O Si O Si Si O Si Si O O O O Si O O O O O Si O O O O O Si Si Si Si O O O O O O O O Si O O Si Si Si O O Si O Si O Hf O O O Hf Hf Hf O O O Hf Hf O O O Hf Hf O O Hf O O O O Hf O O Hf Hf Hf O O O O O O Hf O Hf O O O O O Hf O Hf Hf O Hf O Hf O O O O O O Hf O Hf O O O O O Hf Hf O O O O O P O O O O O O O P O P O O P Tc O O O O O O O O O O Tc Tc Tc O O O", "tags": "10101111011001011011101010001011110111000010000100101010010000010110110022222221112212211212111112211222112221112121212121212121221122121211121111111111111111111111111111111111", "positions_angstrom": [[7.61, 2.432, 13.455], [9.276, 6.598, 9.104], [1.748, 9.857, 11.215], [2.996, 5.014, 5.387], [8.272, 2.906, 10.869], [9.277, 8.5, 12.08], [0.316, 4.959, 13.232], [10.402, 0.201, 12.964], [1.563, 6.036, 7.118], [8.799, 6.345, 10.652], [1.264, 0.578, 12.199], [9.256, 2.443, 7.672], [2.486, 1.594, 9.112], [7.77, 10.326, 13.326], [8.118, 1.306, 7.561], [8.827, 0.274, 10.899], [4.109, 5.169, 12.268], [5.619, 5.34, 8.658], [4.135, 0.352, 11.512], [3.306, 9.694, 10.798], [9.581, 4.007, 12.764], [3.418, 9.474, 7.641], [3.883, 2.734, 12.551], [8.483, 7.932, 8.586], [5.291, 1.002, 13.799], [4.455, 5.193, 6.09], [5.246, 6.572, 5.728], [1.819, 4.564, 6.454], [6.755, 1.089, 13.109], [4.248, 5.209, 7.748], [3.95, 1.187, 12.883], [1.622, 2.718, 9.953], [9.07, 5.075, 16.801], [1.744, 4.236, 13.127], [0.328, 7.123, 9.051], [8.522, 6.434, 13.474], [9.049, 10.053, 12.346], [2.545, 3.877, 10.612], [0.644, 3.569, 8.959], [4.739, 2.2, 7.804], [10.146, 8.079, 6.676], [4.772, 8.794, 7.065], [9.306, 6.905, 12.121], [6.522, 4.073, 8.139], [7.016, 1.912, 6.527], [3.622, 9.763, 9.244], [6.17, 6.789, 8.186], [6.485, 1.172, 11.498], [5.922, 2.996, 7.048], [5.887, 7.631, 6.813], [7.735, 1.413, 10.51], [8.675, 8.676, 7.16], [2.43, 0.774, 13.355], [8.685, 10.321, 7.209], [1.022, 1.882, 11.228], [0.257, 4.085, 6.351], [2.465, 3.141, 6.976], [0.312, 6.298, 12.31], [2.119, 8.528, 7.494], [7.323, 1.287, 8.975], [10.026, 3.853, 7.805], [3.101, 0.407, 6.908], [5.366, 3.873, 5.788], [5.617, 5.468, 11.837], [0.922, 7.451, 7.557], [8.092, 3.543, 12.362], [6.887, 4.636, 12.326], [9.201, 5.213, 8.205], [3.02, 4.011, 12.161], [5.563, 5.401, 10.235], [3.167, 1.871, 7.656], [7.318, 8.254, 6.322], [9.67, 2.399, 25.083], [8.315, 9.403, 26.544], [3.065, 5.899, 26.554], [8.315, 5.898, 26.545], [9.683, 5.898, 25.077], [7.014, 4.146, 26.183], [9.683, 9.4, 25.075], [0.794, 3.721, 19.938], [4.283, 2.34, 22.988], [7.021, 5.955, 22.734], [1.768, 7.648, 26.184], [7.02, 7.649, 26.175], [8.096, 7.967, 21.199], [8.257, 0.663, 24.593], [5.865, 2.401, 26.612], [1.136, 1.146, 22.75], [6.488, 7.78, 22.717], [3.007, 4.141, 24.602], [1.992, 8.218, 21.111], [1.76, 0.651, 26.191], [6.946, 3.173, 16.429], [4.457, 9.175, 23.034], [8.908, 3.784, 20.957], [2.061, 5.679, 22.154], [5.218, 4.588, 19.443], [0.613, 2.399, 26.613], [5.536, 4.146, 24.799], [4.703, 0.055, 18.525], [3.581, 4.115, 22.285], [4.431, 5.899, 25.081], [0.287, 4.146, 24.8], [5.875, 5.904, 26.603], [8.596, 7.246, 18.552], [9.729, 2.234, 22.992], [3.019, 7.651, 24.599], [5.535, 0.653, 24.799], [4.418, 2.4, 25.09], [1.698, 3.078, 22.458], [5.172, 0.625, 22.291], [4.37, 5.945, 23.016], [5.876, 9.398, 26.605], [6.865, 9.824, 22.589], [5.546, 7.651, 24.787], [2.68, 0.286, 21.806], [7.014, 0.652, 26.182], [5.613, 4.188, 21.391], [4.43, 9.401, 25.083], [9.64, 2.263, 19.741], [3.056, 2.402, 26.572], [3.158, 7.497, 22.442], [8.258, 4.14, 24.595], [7.53, 4.045, 22.442], [0.624, 5.902, 26.607], [2.823, 10.013, 18.733], [3.064, 9.402, 26.555], [0.932, 1.865, 18.385], [0.287, 0.653, 24.8], [3.006, 0.663, 24.604], [1.67, 9.936, 20.257], [5.147, 0.521, 20.369], [1.762, 4.146, 26.19], [8.307, 2.401, 26.562], [5.034, 7.763, 21.169], [0.297, 7.65, 24.79], [3.36, 3.847, 20.177], [8.27, 7.651, 24.59], [8.439, 0.615, 22.388], [0.371, 4.604, 21.851], [10.035, 9.943, 22.895], [0.623, 9.396, 26.606], [2.167, 4.187, 17.521], [9.61, 5.504, 22.996], [4.129, 7.175, 16.317], [4.409, 7.809, 12.852], [8.982, 7.557, 15.919], [10.287, 9.052, 19.676], [4.86, 8.964, 13.807], [5.376, 4.865, 17.356], [3.575, 2.032, 18.429], [5.699, 7.012, 12.462], [10.482, 5.364, 14.778], [5.169, 7.316, 19.654], [5.01, 4.027, 14.962], [7.113, 2.348, 17.775], [6.322, 1.058, 17.635], [2.086, 8.768, 15.467], [5.939, 4.395, 16.024], [9.316, 7.639, 19.999], [4.409, 9.842, 16.347], [6.58, 3.156, 18.956], [0.477, 1.057, 20.818], [8.617, 2.165, 17.949], [3.358, 7.174, 13.729], [5.324, 8.576, 18.815], [3.978, 6.397, 19.383], [6.878, 2.044, 22.575], [10.31, 6.323, 20.466], [8.413, 0.955, 20.463], [8.809, 5.989, 15.411], [2.167, 3.076, 18.75], [3.735, 8.524, 15.425], [6.356, 6.335, 19.596], [6.971, 5.483, 15.422], [3.871, 8.283, 11.471]]}, "structure_after_r2SCAN": {"cell_angstrom": [10.5, 10.5, 32.0], "elements": "O Si O O O O Si O O O Si O O O Si O O Si O Si O Si O O O Si O Si Si O Si Si O O O O Si O O O O O Si O O O O O Si Si Si Si O O O O O O O O Si O O Si Si Si O O Si O Si O Hf O O O Hf Hf Hf O O O Hf Hf O O O Hf Hf O O Hf O O O O Hf O O Hf Hf Hf O O O O O O Hf O Hf O O O O O Hf O Hf Hf O Hf O Hf O O O O O O Hf O Hf O O O O O Hf Hf O O O O O P O O O O O O O P O P O O P Tc O O O O O O O O O O Tc Tc Tc O O O", "tags": "10101111011001011011101010001011110111000010000100101010010000010110110022222221112212211212111112211222112221112121212121212121221122121211121111111111111111111111111111111111", "positions_angstrom": [[7.671, 2.466, 13.409], [9.276, 6.598, 9.104], [1.771, 9.892, 11.227], [2.996, 5.014, 5.387], [8.271, 2.993, 10.827], [9.326, 8.594, 11.934], [0.315, 5.062, 13.2], [10.436, 0.229, 12.976], [1.563, 6.036, 7.118], [8.787, 6.362, 10.635], [1.294, 0.615, 12.213], [9.256, 2.443, 7.672], [2.486, 1.594, 9.112], [7.793, 10.364, 13.281], [8.118, 1.306, 7.561], [8.884, 0.397, 10.893], [4.082, 5.249, 12.251], [5.619, 5.34, 8.658], [4.152, 0.409, 11.489], [3.324, 9.733, 10.8], [9.576, 4.11, 12.75], [3.418, 9.474, 7.641], [3.871, 2.8, 12.525], [8.483, 7.932, 8.586], [5.322, 1.098, 13.767], [4.455, 5.193, 6.09], [5.246, 6.572, 5.728], [1.819, 4.564, 6.454], [6.788, 1.14, 13.084], [4.248, 5.209, 7.748], [3.979, 1.258, 12.858], [1.633, 2.731, 9.952], [9.085, 5.5, 16.794], [1.728, 4.307, 13.101], [0.328, 7.123, 9.051], [8.536, 6.579, 13.379], [9.086, 10.124, 12.312], [2.547, 3.911, 10.588], [0.644, 3.569, 8.959], [4.739, 2.2, 7.804], [10.146, 8.079, 6.676], [4.772, 8.794, 7.065], [9.34, 7.003, 12.044], [6.522, 4.073, 8.139], [7.016, 1.912, 6.527], [3.622, 9.763, 9.244], [6.17, 6.789, 8.186], [6.506, 1.233, 11.476], [5.922, 2.996, 7.048], [5.887, 7.631, 6.813], [7.756, 1.488, 10.496], [8.675, 8.676, 7.16], [2.473, 0.818, 13.348], [8.685, 10.321, 7.209], [1.042, 1.914, 11.24], [0.257, 4.085, 6.351], [2.465, 3.141, 6.976], [0.335, 6.377, 12.243], [2.119, 8.528, 7.494], [7.323, 1.287, 8.975], [10.026, 3.853, 7.805], [3.101, 0.407, 6.908], [5.366, 3.873, 5.788], [5.608, 5.492, 11.834], [0.922, 7.451, 7.557], [8.107, 3.609, 12.334], [6.885, 4.676, 12.325], [9.201, 5.213, 8.205], [3.006, 4.076, 12.139], [5.553, 5.389, 10.232], [3.167, 1.871, 7.656], [7.318, 8.254, 6.322], [10.021, 2.768, 24.81], [8.666, 9.772, 26.27], [3.415, 6.267, 26.28], [8.666, 6.267, 26.272], [10.034, 6.266, 24.803], [7.364, 4.515, 25.909], [10.034, 9.769, 24.802], [1.169, 4.07, 19.643], [4.63, 2.696, 22.719], [7.385, 6.292, 22.469], [2.119, 8.017, 25.91], [7.371, 8.018, 25.902], [8.524, 8.305, 20.998], [8.607, 1.032, 24.32], [6.216, 2.77, 26.338], [1.492, 1.527, 22.476], [6.947, 8.134, 22.509], [3.358, 4.51, 24.329], [2.364, 8.565, 20.856], [2.111, 1.02, 25.917], [7.187, 3.476, 16.198], [4.804, 9.558, 22.761], [9.28, 4.135, 20.656], [2.429, 6.044, 21.865], [5.554, 4.888, 19.238], [0.964, 2.768, 26.34], [5.886, 4.515, 24.525], [5.069, 0.354, 18.303], [3.932, 4.474, 22.033], [4.782, 6.268, 24.808], [0.638, 4.515, 24.527], [6.226, 6.273, 26.33], [8.892, 7.734, 18.303], [10.068, 2.614, 22.717], [3.37, 8.02, 24.326], [5.885, 1.022, 24.526], [4.769, 2.769, 24.817], [2.04, 3.453, 22.186], [5.538, 0.985, 22.047], [4.73, 6.293, 22.752], [6.227, 9.766, 26.332], [7.24, 10.198, 22.321], [5.896, 8.019, 24.514], [3.028, 0.645, 21.557], [7.364, 1.02, 25.909], [5.979, 4.536, 21.153], [4.781, 9.769, 24.81], [10.0, 2.618, 19.441], [3.407, 2.771, 26.298], [3.574, 7.859, 22.156], [8.608, 4.509, 24.321], [7.943, 4.397, 22.182], [0.974, 6.271, 26.334], [3.184, 10.367, 18.504], [3.415, 9.771, 26.282], [1.263, 2.24, 18.039], [0.638, 1.022, 24.526], [3.356, 1.031, 24.331], [2.029, 10.282, 20.024], [5.506, 0.844, 20.124], [2.113, 4.515, 25.916], [8.658, 2.77, 26.289], [5.521, 8.11, 20.942], [0.648, 8.018, 24.517], [3.705, 4.162, 19.922], [8.621, 8.02, 24.316], [8.794, 0.993, 22.106], [0.748, 4.985, 21.545], [10.392, 10.327, 22.611], [0.974, 9.765, 26.333], [2.569, 4.54, 17.276], [9.97, 5.849, 22.7], [4.234, 7.386, 16.381], [4.489, 7.886, 12.835], [9.025, 7.874, 15.674], [10.656, 9.432, 19.435], [4.997, 9.055, 13.715], [5.48, 5.036, 17.149], [3.929, 2.359, 18.152], [5.734, 7.043, 12.419], [10.49, 5.532, 14.733], [5.564, 7.629, 19.441], [5.186, 4.162, 14.758], [7.432, 2.646, 17.535], [6.679, 1.334, 17.378], [2.245, 8.997, 15.511], [6.075, 4.598, 15.829], [9.683, 8.019, 19.732], [4.667, 10.017, 16.174], [6.897, 3.437, 18.723], [0.862, 1.441, 20.534], [8.942, 2.515, 17.652], [3.462, 7.292, 13.776], [5.672, 8.877, 18.572], [4.333, 6.735, 19.292], [7.238, 2.413, 22.306], [10.67, 6.668, 20.107], [8.785, 1.318, 20.17], [8.842, 6.265, 15.318], [2.524, 3.391, 18.472], [3.878, 8.679, 15.403], [6.726, 6.638, 19.265], [7.014, 5.788, 15.284], [3.894, 8.325, 11.467]]}, "run_times": ["melt and quench of 2 cells with the learned potential PET-MAD, 64 runs (176 atoms): 3,109 to 8,227 s each on 4 vCPUs (AMD EPYC, Intel Xeon).", "r²SCAN relaxation, 126 runs (176 atoms): 161 to 2,006 s each on 16 vCPUs (AMD EPYC, Intel Xeon).", "HSE06 single point, 3 runs (176 atoms): 823 to 1,023 s each on 16 vCPUs (AMD EPYC)."]}